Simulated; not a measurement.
{"reaction": "Fe(allyl)2 → Fe(allyl) + allyl", "what": "Loss of allyl from bis(allyl)iron as a radical, in the gas", "ligands": {"allyl": "allyl"}, "about": "Each species is calculated as one uncharged molecule in vacuum, in its lowest form found, whatever its form in a real solid, liquid or vapour. Molecules are chosen to fill series, and some have never been made.", "series": ["Loss of allyl from M(allyl)2 as a radical, in the gas", "Loss of X from FeX2 as a radical, in the gas"], "method": {"program": "The DFT code, in Gaussian basis sets, with all electrons and scalar relativity (X2C).", "structures": "Shapes, conformers and spins were searched with the learned potential OrbMol-v2. The lowest few of each spin were then relaxed in PBE0-D3(BJ), which also gave the harmonic vibrations. That used x2c-TZVPPall on C and H, and the energies' basis on other atoms.", "energies": "Single points on those structures, each with a search for lower electronic states, in x2c-TZVPPall (quadruple zeta from K on) with added diffuse functions, and with no counterpoise correction. Open shells are unrestricted, and so is a singlet where that lowers it. Each species has the spin that is lowest in ωB97M-V, which is the main method. ωB97M(2) is a double hybrid. Its second-order term can fail badly for a partly filled d shell, above all in the first row.", "CCSD(T)": "On restricted Hartree–Fock orbitals, in x2c-TZVPPall, plus MP2's change on going to x2c-QZVPPall with added diffuse functions. Hf to Hg instead have cc-pwCVTZ-PP and cc-pwCVQZ-PP, with core potentials. The valence is correlated, with any shells just under it, and the rest is frozen. It isn't extrapolated to a complete basis. Where CCSD(T)'s reference wasn't Hartree–Fock's lowest determinant, both runs of MP2 kept that reference, by maximum overlap. ", "thermal_terms": "An ideal gas at 1 bar, of rigid rotors with PBE0-D3(BJ)'s unscaled harmonic vibrations. The entropy of modes under about 100 cm⁻¹ is damped by Grimme's formula. Only one conformer counts, so entropies and free energies of floppy molecules are rough. All the methods share these terms, and the spin–orbit shift.", "charges_and_bond_orders": "Intrinsic charges and spin populations come from the DFT code's own form of intrinsic atomic orbitals, and bond orders are Wiberg–Mayer indices in similar orbitals.", "spin_orbit_coupling": "Only degenerate radicals' first-order lowering is counted, from their PBE0 orbitals, or for a free atom from the DFT code's built-in PBE atom."}, "check_against_measurements": "This reaction counts as unchecked, as the check had too few cases like it. On 30 measured transition metals' bond enthalpies (nearly all to F, Cl or methyl, and none of them to Zr or Hf), ωB97M-V is off by a mean of 18 kJ/mol (4.8%), and passes the marks that were set beforehand.", "check_of_the_search": "Of 139 random reactions that were searched again, with 2.5 times the effort and other random starts, 0 of 263 species and 2 of 32 saddles came out over 4 kJ/mol lower. The largest fall in a barrier was 41 kJ/mol (13%). The reaction enthalpies moved by a mean of 0.1 kJ/mol (0.04%). That leaves out 1 whose repeat hadn't ended.", "doubts": ["Some of these results are doubtful; see the notes after them."], "products_less_reactants": {"enthalpy_at_298_K_kJ_per_mol": {"ωB97M-V": 314.2, "PBE0-D3(BJ)": 316.6, "r²SCAN-D4": 344.3, "ωB97M(2)": 384.4, "CCSD(T)": 362.0}, "agreement": "The 5 values agree on its sign. They span 70 kJ/mol, or 22% of ωB97M-V's.", "its_parts_kJ_per_mol": {"ωB97M-V electronic energy": 326.4, "spin–orbit shift": 0.0, "PBE0-D3(BJ) zero-point energy": -16.0, "heating to 298 K": 3.8}, "PBE0-D3(BJ)_entropy_at_298_K_J_per_mol_K": 200, "ωB97M-V_Gibbs_energy_at_1_bar_kJ_per_mol": {"298 K": 255, "500 K": 214, "700 K": 174}, "D3(BJ)_dispersion's_part_of_PBE0's_value_kJ_per_mol": 8.8}, "the_broken_bond_in_PBE0-D3(BJ)": {"ligand": "allyl", "binds": "by 3 of its 3 possible donor atoms", "distances_Å": {"Fe–C": [2.005, 2.049, 2.049]}, "sum_of_those_bonds'_orders": 1.17, "ligand's_intrinsic_charge_e": -0.5, "ligand's_Bader_charge_e": -0.44, "electronic_energy_to_part_the_unrelaxed_fragments_kJ_per_mol": 379, "their_relaxation_afterwards_kJ_per_mol": {"the rest": -11, "the ligand": -39}}, "ceilings_on_the_rate": {"method": "A rough ceiling, as no path was searched: the equilibrium constant, times the rate at which the two products would rejoin if every collision of hard spheres 5 Å across did so, and at most kT/h. A barrier to rejoining, a change of spin or the need to line up makes the real rate lower, perhaps by powers of ten. It's the forward rate alone, in the high-pressure limit, so a small molecule at a reactor's pressure can be far slower, and a surface far faster. The rates aren't checked against measurements, and an error of 10 kJ/mol changes one 8-fold at 300 °C. The methods share their entropies, whose error can be tenfold too, and isn't in the spread.", "200 °C": {"log10_of_the_rate_per_s": {"ωB97M-V": -14.4, "PBE0-D3(BJ)": -14.6, "r²SCAN-D4": -17.7, "ωB97M(2)": -22.1, "CCSD(T)": -19.7}, "spread_across_methods_in_powers_of_ten": 7.7, "in_ωB97M-V": {"set_by": "the products' parting", "ΔH_kJ_per_mol": 313, "log10_of_the_prefactor_of_exp(−ΔH/RT)_per_s": 20.2}}, "300 °C": {"log10_of_the_rate_per_s": {"ωB97M-V": -8.4, "PBE0-D3(BJ)": -8.6, "r²SCAN-D4": -11.1, "ωB97M(2)": -14.8, "CCSD(T)": -12.7}, "spread_across_methods_in_powers_of_ten": 6.4, "in_ωB97M-V": {"set_by": "the products' parting", "ΔH_kJ_per_mol": 313, "log10_of_the_prefactor_of_exp(−ΔH/RT)_per_s": 20.1}}, "400 °C": {"log10_of_the_rate_per_s": {"ωB97M-V": -4.2, "PBE0-D3(BJ)": -4.3, "r²SCAN-D4": -6.5, "ωB97M(2)": -9.6, "CCSD(T)": -7.9}, "spread_across_methods_in_powers_of_ten": 5.4, "in_ωB97M-V": {"set_by": "the products' parting", "ΔH_kJ_per_mol": 312, "log10_of_the_prefactor_of_exp(−ΔH/RT)_per_s": 20.0}}}, "species": [{"species": "Fe(allyl)2", "name": "bis(allyl)iron", "formula": "C6H10Fe", "spin": "triplet", "⟨S²⟩_in_ωB97M-V": 2.066, "spins_tried": ["singlet", "triplet", "quintet"], "electronic_energies_of_other_low_spins_over_this_one_kJ_per_mol": {"broken-symmetry singlet (a mixture of spins, with ⟨S²⟩ = 1.00 in ωB97M-V)": {"ωB97M-V": 60.7, "PBE0-D3(BJ)": 59.6, "r²SCAN-D4": 48.4, "ωB97M(2)": 49.7}}, "starts_relaxed": {"by the learned potential": 102, "by DFT, until clearly higher": 5}, "in_PBE0-D3(BJ)": {"bonds_to_the_centre": [{"ligand": "allyl", "count": 2, "binds": "by 3 of its 3 possible donor atoms", "distances_Å": {"Fe–C": [2.005, 2.049, 2.049]}, "sum_of_those_bonds'_orders": 1.17, "ligand's_intrinsic_charge_e": -0.5}], "angles_degrees": {"allyl–Fe–allyl": [173]}, "centre's_charge_e": {"intrinsic": 0.99, "Bader": 0.88}, "centre's_intrinsic_spin_population": 2.32, "dipole_moment_D": 0.64, "highest_filled_level_eV": -5.85, "orbital_gap_eV": 4.95, "zero_point_energy_kJ_per_mol": 368.1, "entropy_at_298_K_J_per_mol_K": 365, "strongest_harmonic_infrared_bands_[cm⁻¹,km/mol]": [[434, 48], [883, 47], [1234, 29], [1537, 51], [3224, 34]], "atoms_Å": "Fe 0.000 0.000 0.000; C 0.775 1.477 1.190; C 1.675 0.406 1.024; C 2.031 -0.038 -0.263; H 0.806 2.315 0.496; H 0.403 1.718 2.178; H 1.865 -0.250 1.872; H 2.153 0.688 -1.066; H 2.613 -0.943 -0.377; C -0.726 -1.030 -1.616; C -1.717 -0.811 -0.639; C -1.983 0.488 -0.165; H -0.589 -0.300 -2.412; H -0.437 -2.041 -1.870; H -2.068 -1.660 -0.055; H -1.937 1.330 -0.855; H -2.648 0.627 0.678"}}, {"species": "Fe(allyl)", "name": "(allyl)iron", "formula": "C3H5Fe", "spin": "quartet", "⟨S²⟩_in_ωB97M-V": 3.844, "spins_tried": ["doublet", "quartet", "sextet"], "electronic_energies_of_other_low_spins_over_this_one_kJ_per_mol": {"sextet": {"ωB97M-V": 5.3, "PBE0-D3(BJ)": -18.9, "r²SCAN-D4": -8.8, "ωB97M(2)": 7.9}}, "starts_relaxed": {"by the learned potential": 58, "by DFT, until clearly higher": 3}, "in_PBE0-D3(BJ)": {"bonds_to_the_centre": [{"ligand": "allyl", "count": 1, "binds": "by 3 of its 3 possible donor atoms", "distances_Å": {"Fe–C": [1.939, 2.082, 2.082]}, "sum_of_those_bonds'_orders": 1.35, "ligand's_intrinsic_charge_e": -0.82}], "centre's_charge_e": {"intrinsic": 0.82, "Bader": 0.67}, "centre's_intrinsic_spin_population": 2.95, "dipole_moment_D": 2.67, "highest_filled_level_eV": -4.7, "orbital_gap_eV": 2.35, "zero_point_energy_kJ_per_mol": 178.3, "entropy_at_298_K_J_per_mol_K": 306, "strongest_harmonic_infrared_bands_[cm⁻¹,km/mol]": [[774, 157], [837, 50], [1207, 107], [1389, 62], [1474, 105]], "atoms_Å": "Fe 0.000 0.000 0.000; C 0.378 -1.304 -1.579; C 0.824 -1.731 -0.289; C 0.000 -1.892 0.869; H 1.129 -1.179 -2.349; H -0.592 -1.634 -1.947; H 1.902 -1.730 -0.122; H 0.490 -2.173 1.793; H -1.009 -2.285 0.758"}}, {"species": "allyl", "name": "allyl radical", "formula": "C3H5", "smiles": "[CH2]C=C", "spin": "doublet", "⟨S²⟩_in_ωB97M-V": 0.783}], "notes_on_the_results": {"doubts": ["ωB97M-V's reaction energy is 48 kJ/mol below CCSD(T)'s 374 (both electronic), so the main value is unsure.", "The reaction energy by ωB97M(2) lies 40 kJ/mol outside the range of ωB97M-V, PBE0-D3(BJ) and r²SCAN-D4. Either side may be wrong, as where one determinant describes a species badly.", "The methods disagree on the spin of Fe(allyl): the sextet is lower in PBE0-D3(BJ) and r²SCAN-D4. Every value is for the quartet.", "CCSD(T) is unsure for Fe(allyl)2, whose T1 diagnostic is 0.048.", "CCSD(T) is unsure for Fe(allyl), whose T1 diagnostic is 0.078.", "The DFT code warned of allyl in CCSD(T) (reference not lowest), so that method's value is less sure."]}, "run_times": ["search over shapes, conformers and spins, with the learned potential OrbMol-v2, 3 runs (8 to 17 atoms): 24 to 323 s each on 4 vCPUs (AMD EPYC).", "PBE0-D3(BJ) relaxations and vibrations, in the DFT code (17 atoms): 1,400 s on 8 vCPUs (AMD EPYC).", "single points in four functionals, with PBE0's charges and bond orders, in the DFT code, 2 runs (17 atoms): 344 to 664 s each on 8 vCPUs (AMD EPYC).", "PBE0-D3(BJ) relaxations and vibrations, in the DFT code, 2 runs (8 to 9 atoms): 36 to 621 s each on 4 vCPUs (AMD EPYC).", "single points in four functionals, with PBE0's charges and bond orders, in the DFT code, 3 runs (8 to 9 atoms): 14 to 348 s each on 4 vCPUs (AMD EPYC).", "CCSD(T) in a triple-zeta basis, and MP2 in a quadruple-zeta one, in the DFT code, in which at least one calculation stopped for want of memory (17 atoms): 381 s on 16 vCPUs (AMD EPYC).", "CCSD(T) in a triple-zeta basis, and MP2 in a quadruple-zeta one, in the DFT code (17 atoms): 1,739 s on 32 vCPUs (AMD EPYC).", "CCSD(T) in a triple-zeta basis, and MP2 in a quadruple-zeta one, in the DFT code, 3 runs (8 to 9 atoms): 27 to 666 s each on 8 vCPUs (AMD EPYC).", "PBE0-D3(BJ) single points of the two unrelaxed fragments, in the DFT code (9 atoms): 24 s on 4 vCPUs (AMD EPYC)."]}